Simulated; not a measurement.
{"formula": "Lu2Sn2O7", "space_group": "Fd-3m", "property": "surface energy and band edges", "of": {"face": "(1 1 1)", "terminations": ["half a plane of O, with O at 0.21 Å beneath it as cut", "half a plane of O, with 3 O at 1.49 Å and LuSn3 at 2.02 Å beneath it as cut"]}, "method": {"name": "r²SCAN on a slab", "program": "dft"}, "notes": ["The cut leaves half of one plane on each side, and a face that ends in a whole plane can have very different values.", "The cut breaks 15.2 Lu–O (2.23 to 2.45 Å) and 6.5 Sn–O (2.04 Å) bonds per nm², for the two new faces together.", "The slab's two sides differ, so its energy and stress are their means, and any pair of numbers is in the order of the terminations.", "The slab is bare and stoichiometric. A learned potential (PET-OMat) chose its cut.", "The values leave out spin–orbit coupling.", "The remaining notes are on the crystal's structure and ground state.", "The gap in r²SCAN is typically 20 to 30% too narrow, by our tests."], "caution": "Some of these results are doubtful; see the notes after them.", "values": {"mean_surface_energy_J_per_m2": null, "ionisation_energy_eV": null, "electron_affinity_eV": null}, "structure": {"origin_choice": 2, "cell": {"a": 10.3}, "sites": [["Lu", "16c", 0, 0, 0], ["Sn", "16d", 0.5, 0.5, 0.5], ["O", "8a", 0.125, 0.125, 0.125], ["O", "48f", 0.4098, 0.125, 0.125]], "relaxed_in": "r²SCAN", "starting_structure": "a calculated one from the Materials Project", "slab": {"atoms": 132, "thickness_A": 17.8, "surface_cell": {"a": 7.28, "b": 12.62, "gamma": 90.0}}}, "ground_state": {"method": "r²SCAN", "program": "dft", "energy_above_hull_meV_per_atom": 0, "magnetic_order": "none"}, "notes_on_the_results": {"notes": ["As cut, the slab has an electric field inside, from a polar cut or from charge that passes between its sides, and it wasn't relaxed. Another termination of this face needn't have one. Such a field tilts a slab's levels, and makes its energy depend on its thickness. So its figures are unreliable, and none is given as a value."], "on_the_method": {"known_error": "None applies, since it gives no value."}}, "run_times": {"this_property": ["The learned potential PET-OMat, first guess at the structure, which DFT may not use (22 atoms): 11 s on 4 vCPUs (AMD EPYC).", "The learned potential PET-OMat, screening and relaxations of candidate slabs, 5 runs: from 82 s (at most 128 atoms, 1 face) to 6.9 min (at most 128 atoms, 7 faces) on 16 vCPUs, summing to 16 min.", "r²SCAN single point, 25 runs: from 20 s (66 atoms, 6 k-points, cell with vacuum) to 19 min (176 atoms, 32 k-points, cell with vacuum) on 16 vCPUs, summing to 1.9 h.", "r²SCAN single point, 4 runs: from 12 s (22 atoms, 45 k-points) to 29 s (44 atoms, 30 k-points) on 4 vCPUs (AMD EPYC), summing to 80 s.", "r²SCAN single point (132 atoms, 40 k-points, cell with vacuum): 8.0 min on 32 vCPUs (AMD EPYC).", "r²SCAN relaxation in a fixed cell, 6 runs (cell with vacuum): from 42 s (66 atoms, 6 k-points, 6 steps) to 24 min (176 atoms, 15 k-points, 8 steps) on 16 vCPUs (AMD EPYC), summing to 36 min.", "HSE06 single point (22 atoms, 3×3×3 k-mesh): 18 s on 16 vCPUs (Intel Xeon).", "r²SCAN single point with band energies (22 atoms, 3×3×3 k-mesh, bands at 1 k-point): 6 s on 4 vCPUs (AMD EPYC).", "HSE06 single point (110 atoms, 6 k-points, cell with vacuum): 2.9 h on 32 vCPUs (Intel Xeon).", "HSE06 single point (66 atoms, 6 k-points, cell with vacuum): 88 min on 16 vCPUs (AMD EPYC).", "Together these used 163 vCPU-hours.", "These runs were for 7 cuts of its faces together."]}}